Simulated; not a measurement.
{"formula": "Ce2PoO6", "space_group": "P-3m1", "property": "refractive index and optical absorption", "method": {"name": "r²SCAN by independent particles, moved to HSE06's gap, without excitons, local fields, phonons or spin–orbit coupling", "program": "dft", "known_error": "In our tests on 54 crystals with direct gaps over 1.2 eV, it missed the refractive index measured below the gap by 3% on average, while Abbe numbers were about a quarter too high, and absorption near the edge was often only half the measured."}, "notes": ["If p, d or f levels of Po form a band edge, spin–orbit coupling mixes them, which can brighten a weak or forbidden transition, though not one that parity forbids. r²SCAN misplaces the f levels of Ce, so the transitions from or to them are unreliable.", "The onsets share the error of HSE06's gap. In our three tests on gaps that end in an empty f level, HSE06 without spin–orbit coupling lay 0 to 1.1 eV above the measured optical gap.", "The remaining notes are on the crystal's structure and ground state.", "Nearly all the compounds of Po from which the hull is built are copies of like elements' compounds, so a missing competing phase is likelier than usual.", "With spin–orbit coupling a gap in r²SCAN is usually too narrow, so it needn't be nearer the real one than the gap without."], "caution": "Some of these results are doubtful; see the notes after them.", "structure": {"cell": {"a": 3.85, "c": 9.405}, "sites": [["Ce", "2d", "1/3", "2/3", 0.3333], ["Po", "1a", 0, 0, 0], ["O", "2c", 0, 0, 0.2486], ["O", "2d", "1/3", "2/3", 0.0814], ["O", "2d", "1/3", "2/3", 0.5835]], "relaxed_in": "r²SCAN", "starting_structure": "a guess, made by putting other elements into another crystal's structure, with its cell estimated from like compounds, by learned potentials and a fit to DFT's volumes"}, "values": {"refractive_index_at_long_wavelengths": 2.52, "electronic_permittivity": 6.35, "refractive_index_at_589_nm": 2.7, "refractive_index_at_589_nm_by_polarisation": {"across c": 2.66, "along c": 2.78}, "birefringence_at_long_wavelengths": 0.081, "birefringence_at_589_nm": 0.127, "abbe_number": 9.3, "onset_of_direct_absorption_at_1_per_μm_eV": 2.94, "onset_above_band_gap_eV": 0.02, "onset_of_direct_absorption_at_10_per_μm_eV": 3.14, "direct_absorption_at_589_nm_per_μm": 0, "efficiency_of_an_ideal_solar_cell_0.5_μm_thick_by_direct_absorption_percent": 5.3}, "ground_state": {"method": "r²SCAN", "program": "dft", "energy_above_hull_meV_per_atom": 23, "magnetic_order": "none"}, "notes_on_the_results": {"notes": ["Every transition is moved up by 1.12 eV, which makes the least direct gap 2.93 eV, as in HSE06. That is also its band gap.", "The transition across r²SCAN's least direct gap, at M, is forbidden or nearly so: its Kane energy 2|p|²/m is under 0.01 eV. The first transition at that point whose mean Kane energy is 1 eV or more lies 2.68 eV higher.", "The polarisations' onsets lie close together: their spread, from where one reaches 1 per μm to where all do, is 0.01 eV.", "Up to 10 eV, the mean ε₂, smoothed by 0.1 eV, has peaks of 5.1 at 3.5 eV, 7.0 at 4.1 eV and 9.1 at 6.5 eV.", "Sunlight (AM1.5G) offers 2.3 mA/cm² above the band gap of 2.93 eV, of which a film 500 nm thick on a mirror, with no reflection at its front, absorbs 2.2. With only the radiative loss of a perfect absorber with that gap, a film's efficiency would be 5.3%.", "Spin–orbit coupling, which is left out, narrows the least direct gap by 0.12 eV, and may move the onsets by as much.", "The remaining notes are on the crystal's structure and ground state.", "Spin–orbit coupling narrows the gap in r²SCAN little, if at all. In our tests on such compounds of Pb, Bi or Po, that gap was typically 20 to 30% narrower than HSE06's, which may itself be too wide."]}, "run_times": {"this_property": ["HSE06 single point with band energies (9 atoms, 72 k-points, bands at 1 k-point): 21 s on 16 vCPUs (Intel Xeon).", "r²SCAN single point with independent-particle optics, 2 runs (9 atoms, 144 k-points): 15 s (1 k-point for the optics, 38 empty bands) and 15 min (51 empty bands, k·p interpolation between the k-points) on 4 vCPUs (Intel Xeon).", "Together these used 66 vCPU-minutes."]}}